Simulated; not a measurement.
{"material": "amorphous Si₆₃B₂₁Mg₁₆ oxynitride with 22% N", "nominal_atomic_percent": {"B": 8.19, "Mg": 6.24, "N": 13.42, "O": 47.57, "Si": 24.58}, "how_its_cells_were_made": "The learned potential PET-MAD-S 1.6 cooled 6 melts of about 102 atoms (starting temperature 4100 to 4400 K) at 110 to 120 K/ps, with its pressure corrected to DFT's, to 45% of their starting temperature, and then to 300 K in a few ps. VASP, in r²SCAN+rVV10 without spin, then relaxed each glass's atoms and volume at 0 K. Springs kept the hot anions from pairing. So fast a quench leaves more disorder than a real glass has, and the composition may really crystallise or unmix.", "caution": "Some of these results are doubtful; see the notes after them.", "cell": "Number 2 of 6. One cell's values scatter about the glass's.", "atoms_in_the_cell": {"B": 9, "Mg": 6, "N": 13, "O": 48, "Si": 24}, "structure": {"method": "A learned potential's quench, last relaxed in r²SCAN+rVV10 by our DFT code.", "cubic_cell_side_angstrom": 10.87, "positions_angstrom": {"B": [[7.38, 10.79, 10.03], [10.71, 5.97, 3.96], [8.0, 4.06, 2.01], [10.58, 9.82, 5.64], [3.8, 1.75, 8.2], [2.16, 9.32, 5.67], [3.6, 3.42, 3.63], [5.89, 2.97, 3.46], [5.03, 6.52, 10.05]], "Mg": [[6.23, 8.66, 0.94], [6.84, 1.02, 1.24], [1.43, 0.28, 7.38], [8.04, 6.84, 10.62], [8.72, 8.86, 8.04], [3.86, 1.13, 5.87]], "N": [[10.06, 4.89, 4.76], [2.08, 4.89, 9.36], [9.51, 3.24, 7.0], [4.93, 1.05, 7.66], [8.1, 3.38, 0.92], [0.79, 9.08, 6.15], [7.21, 0.22, 4.97], [4.95, 3.77, 3.79], [3.75, 2.56, 9.5], [4.29, 8.45, 1.51], [5.17, 5.16, 9.47], [9.6, 6.7, 3.39], [8.02, 10.47, 0.34]], "O": [[0.55, 2.83, 8.8], [6.15, 7.24, 10.34], [9.85, 8.93, 1.72], [10.16, 7.59, 7.84], [3.76, 6.99, 10.22], [0.43, 2.48, 5.11], [7.57, 2.91, 5.21], [1.37, 9.34, 8.61], [3.18, 10.51, 3.04], [2.65, 10.55, 5.83], [8.15, 8.84, 3.79], [1.56, 2.91, 0.26], [7.28, 10.25, 8.72], [9.0, 2.44, 9.48], [1.89, 8.67, 0.22], [7.58, 1.55, 7.5], [2.4, 6.4, 1.5], [5.11, 7.01, 5.9], [7.51, 6.1, 5.27], [1.03, 1.29, 2.81], [2.83, 8.21, 5.28], [6.78, 3.97, 7.51], [6.78, 2.1, 3.01], [6.93, 6.53, 7.8], [3.26, 2.07, 3.99], [7.77, 4.69, 3.11], [9.02, 8.37, 10.03], [9.29, 1.68, 3.57], [7.72, 7.46, 1.6], [5.76, 10.49, 2.02], [3.8, 6.46, 3.73], [6.5, 1.05, 10.0], [7.96, 5.02, 9.65], [1.16, 6.2, 3.81], [1.87, 6.93, 7.52], [10.44, 0.68, 7.8], [5.01, 8.9, 4.04], [7.17, 8.58, 6.28], [3.35, 1.6, 1.36], [10.35, 4.49, 10.53], [9.29, 9.6, 6.08], [2.63, 4.2, 3.11], [1.02, 4.58, 6.66], [2.25, 0.38, 10.16], [10.81, 10.75, 4.67], [3.54, 4.68, 7.44], [2.7, 1.78, 7.39], [10.75, 10.31, 10.61]], "Si": [[3.11, 7.67, 0.69], [7.82, 1.54, 4.31], [8.61, 5.58, 4.23], [10.08, 2.15, 8.25], [4.53, 9.64, 2.63], [8.88, 3.78, 10.36], [0.74, 8.1, 7.58], [6.65, 5.13, 8.61], [2.65, 1.12, 2.75], [2.74, 1.86, 10.72], [0.91, 3.86, 9.99], [2.03, 5.33, 7.66], [7.89, 9.62, 5.18], [2.51, 5.84, 3.01], [9.42, 9.51, 0.24], [10.7, 3.8, 5.89], [1.36, 9.86, 10.17], [3.71, 4.26, 9.05], [6.66, 7.04, 6.28], [8.86, 8.01, 2.61], [4.21, 7.67, 4.72], [10.83, 1.36, 4.04], [6.4, 0.83, 8.32], [7.85, 2.97, 6.8]]}}, "density": {"method": "The volume that VASP's r²SCAN+rVV10 gave after the learned potential's quench.", "known_error": "It was 4% from the measured density (root mean square) in 45 oxide glasses and dense films.", "g_per_cm3": 2.41}, "thermal_conductivity": {"method": "Calculated by the harmonic theory of Allen and Feldman, in r²SCAN+rVV10 without spin, by our plane-wave PAW DFT code. That relaxed the cell's atoms again at its volume, to 0.003 eV/Å, and found its force constants by perturbation theory, at 500 eV and Γ. They were interpolated to 4×4×4 wavevectors, with the long-ranged forces of the Born charges. A mode's diffusivity sums its couplings to the others by the heat flux, and we gave that sum's delta function a Gaussian's standard deviation of 1.6 meV, which is four spacings of the lower half of the modes. The modes have Bose–Einstein statistics, and the structure is frozen at every temperature. Anharmonicity, the long free paths of sound waves, any electrons' heat and a film's interfaces are left out.", "known_error": "It usually reads low, and it failed its check on films. For about 55 bulk oxide glasses at room temperature, it gave a median 0.8 of the measured value, and 0.65 to 1.1 for eight in ten. About a quarter of those were measured as diffusivities, which we multiplied by our own heat capacities. For 19 oxide and nitride films the median was 0.8 too, but that range was 0.5 to 1.6, and it predicted the changes between one laboratory's films no better than assuming none. In–Zn and In–Ga–Zn oxides read 0.45 to 0.75, and no oxide of Hf or Zr could be checked. Other temperatures are nearly unchecked, and the cold values can be much lower still, as Si₃N₄'s was at 100 K.", "at_300_k_w_per_m_k": 0.934, "along_x_y_and_z_at_300_k_w_per_m_k": [0.977, 0.925, 0.899], "by_temperature_w_per_m_k": {"100 K": 0.446, "150 K": 0.633, "200 K": 0.766, "250 K": 0.862, "300 K": 0.934, "400 K": 1.03, "500 K": 1.09, "600 K": 1.13}}, "dielectric_response": {"method": "Perturbation theory in r²SCAN+rVV10 by our DFT code, on a shifted 2×2×2 mesh, with the ions' part from the harmonic modes at Γ. One soft mode can dominate that part in a cell.", "known_error": "These weren't themselves checked against measurements. In 356 oxide cells both constants were a median 2% above those of a method in VASP, whose static constant erred by about 25% against measured oxides. That one was 1.6 to 1.8 times too high for five of nine films with much La or Zr, and only 0.4 to 0.6 of the four highest measured constants, those of Nb₂O₅, SrTa₂O₆, LaLuO₃ and a bismuth borate.", "electronic_dielectric_constant": 2.57, "static_dielectric_constant": 5.24, "mean_born_charges_e": {"B": 1.94, "Mg": 2.05, "N": -1.92, "O": -1.71, "Si": 3.23}}, "notes_on_the_results": {"caution": ["In this cell, as last relaxed in r²SCAN+rVV10 by our DFT code, boron has only two neighbours within 2 Å at 2 of 9 sites. The learned potential's fast quench often leaves such atoms, which a real glass needn't have. In r²SCAN+rVV10, cells with them typically have a harmonic mode at 1,800 to 2,100 cm⁻¹, which cells without them lack."]}, "run_times": ["r²SCAN+rVV10 relaxation, perturbation theory with a field and Allen–Feldman sums in our DFT code (100 atoms): 454 s on 16 vCPUs (AMD EPYC)."]}